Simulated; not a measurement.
{"formula": "CaGa2TeO6", "space_group": "C2/c", "property": "effective masses", "method": {"name": "r²SCAN without spin–orbit coupling or phonons, as the bare bands' conductivity masses, averaged over each edge's carriers at 300 K", "program": "The DFT code and BoltzTraP2 26.3.1", "known_error": "We have no test on bands as narrow as its holes', whose masses depend strongly on the functional, and whose real carriers often hop as small polarons, while in our tests the electrons' masses of 12 semiconductors were 8% off HSE06's."}, "notes": ["A carrier's mass is the harmonic mean over directions.", "The distance to the next band is the least at one k-point, among the states within 0.1 eV of the edge.", "Spin–orbit coupling on its heavy atoms can change the masses markedly.", "Coordinates of k are in the reciprocal axes of the conventional cell.", "The remaining notes are on the crystal's structure and ground state.", "The gap in r²SCAN is typically 20 to 30% too narrow, by our tests."], "values": {"electron_mass_mₑ": 1.7, "electron_masses_by_direction_mₑ": {"at 20° from c": 0.76, "along b": 4.0, "at 20° from the normal to the bc plane": 5.0}, "electron_density_of_states_mass_mₑ": 3.3, "effective_density_of_conduction_states_at_300_K_per_cm3": 1.5e+20, "conduction_bottom_at": "zone-boundary point k = (1, 0, 0)", "distance_to_the_next_conduction_band_eV": 0.63, "hole_mass_mₑ": 3.9, "hole_masses_by_direction_mₑ": {"at 28° from the normal to the ab plane": 2.0, "along b": 5.5, "at 3° from [10−1]": 11}, "hole_density_of_states_mass_mₑ": 9.4, "effective_density_of_valence_states_at_300_K_per_cm3": 7.2e+20, "valence_top_at": "near k = (0.55, 0.12, 0.23)", "distance_to_the_next_valence_band_eV": 0.0}, "structure": {"cell": {"a": 10.372, "b": 9.229, "c": 5.845, "beta": 105.66}, "sites": [["Ca", "4e", 0, 0.0985, 0.25], ["Ga", "8f", 0.208, 0.4092, 0.2448], ["Te", "4e", 0, 0.7189, 0.25], ["O", "8f", 0.1032, 0.1244, 0.6601], ["O", "8f", 0.1189, 0.2503, 0.09], ["O", "8f", 0.1766, 0.4393, 0.5343]], "relaxed_in": "r²SCAN", "starting_structure": "a calculated one from the Alexandria database"}, "ground_state": {"method": "r²SCAN", "program": "dft", "energy_above_hull_meV_per_atom": 84, "magnetic_order": "none"}, "run_times": {"this_property": ["r²SCAN single point with band energies, 5 runs (20 atoms, 40 k-points): from 12 s (bands at 66 k-points) to 29 s (bands at 264 k-points) on 16 vCPUs (AMD EPYC), summing to 1.9 min.", "r²SCAN single point with band energies (20 atoms, 40 k-points, bands at 1 k-point): 9 s on 4 vCPUs (AMD EPYC).", "BoltzTraP2, band interpolation and Boltzmann transport (20 atoms, 3 bands, 575 irreducible k-points): 5 s on 4 vCPUs (AMD EPYC).", "Together these used 32 vCPU-minutes."]}}